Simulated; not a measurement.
{"formula": "YInAl2", "space_group": "P4/mmm", "property": "relaxed structure and formation energy", "method": {"name": "r²SCAN", "program": "dft", "known_error": "On alloys and other crystals with few anions or none in our tests, it missed measured formation enthalpies by 0.05 eV per atom and volumes by 1.5% on average. Its competing phases and elements may have used any of our builds. Put on one zero, their energies agreed within 0.13 meV per atom in nine of ten, but about one magnetic run in fifty ended in another state."}, "notes": ["A learned potential took the relaxation's first steps, and DFT finished it. No distortion of lower symmetry was looked for, except any that an order of spins or orbitals brings, so the crystal may be unstable against one.", "The hull is built from a list of measured and predicted phases of these elements, in the same method. Most of those were relaxed by a learned potential and then loosely by DFT, which in a few left the potential's cell as it was.", "In our tests the cohesive energies of 22 transition metals missed by 0.4 eV per atom on average, and a compound carries its elements' errors in proportion.", "The states at the Fermi level are averaged over about 0.1 eV.", "The formation energy is relative to hcp Y (ferromagnetic in r²SCAN, unlike the real metal; the moments lower that metal by about 40 meV per Y atom), tetragonal In and fcc Al.", "Our list of phases has no other structure of this formula, so none was compared."], "values": {"formation_energy_eV_per_atom": -0.424, "energy_above_hull_meV_per_atom": 64, "cohesive_energy_eV_per_atom": 3.85, "band_gap_eV": 0.0, "states_at_fermi_level_per_eV_per_atom": 0.34, "unenhanced_sommerfeld_coefficient_mJ_per_K2_per_mol_of_atoms": 0.8, "density_g_per_cm3": 5.13, "volume_Å3_per_atom": 20.84, "magnetic_order": "none", "dimensions_of_bonding": 3, "is_polar": false, "nearest_neighbours_Å": {"In–Al": 3.08, "Y–Al": 3.08}, "neighbours": {"Y": "8 Al at 3.08 Å and 4 In at 3.11 Å [cuboctahedron]", "In": "8 Al at 3.08 Å and 4 Y at 3.11 Å [cuboctahedron]", "Al": "4 Y at 3.08 Å, 4 In at 3.08 Å and 4 Al at 3.11 Å [cuboctahedron]"}, "lowest_mixture_of_other_formulas": [{"formula": "YAl3", "space_group": "P6_3/mmc", "share_of_atoms": 0.667, "formation_energy_eV_per_atom": -0.468, "structure_is_from": "the Materials Project"}, {"formula": "YIn3", "space_group": "Pm-3m", "share_of_atoms": 0.333, "formation_energy_eV_per_atom": -0.528, "structure_is_from": "the Materials Project"}], "energy_above_that_mixture_meV_per_atom": 64}, "structure": {"cell": {"a": 4.395, "c": 4.316}, "sites": [["Y", "1a", 0, 0, 0], ["In", "1c", 0.5, 0.5, 0], ["Al", "2e", 0, 0.5, 0.5]], "relaxed_in": "r²SCAN", "before_relaxation": {"source": "a calculated one from the Alexandria database", "space_group": "P4/mmm", "cell": {"a": 4.439, "c": 4.314}, "sites": [["Y", "1a", 0, 0, 0], ["In", "1c", 0.5, 0.5, 0], ["Al", "2e", 0, 0.5, 0.5]]}}, "notes_on_the_results": {"notes": ["No lower state came from starting with parallel or opposed spins."]}, "run_times": {"relaxation_and_ground_state": ["The learned potential PET-MAD, first guess at the structure, which DFT may not use (4 atoms): 10 s on 4 vCPUs (Intel Xeon).", "r²SCAN single point, 11 runs: from 5 s (4 atoms, 360 k-points, light settings) to 10 s (8 atoms, 192 k-points, spin-polarised, light settings) on 4 vCPUs (AMD EPYC), summing to 81 s.", "r²SCAN relaxation (4 atoms, 432 k-points, 3 steps): 7 s on 4 vCPUs (AMD EPYC).", "r²SCAN relaxation (4 atoms, 2,420 k-points, 5 steps): 8 s on 16 vCPUs (AMD EPYC).", "r²SCAN single point with band energies (4 atoms, 588 k-points, bands at 249 k-points): 10 s on 4 vCPUs (AMD EPYC).", "Together these used 9.3 vCPU-minutes."]}}